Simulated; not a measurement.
{"formula": "Ba4GaO", "space_group": "Pmn2_1", "property": "electric field gradients and quadrupole couplings", "method": {"name": "r²SCAN", "program": "dft", "known_error": "In our tests on 74 crystals, none a known magnet or with a U, 83 quadrupole couplings lay typically 10% from the measured ones, but small ones can be far off, and in four salts with nearly degenerate d orbitals Fe's Mössbauer splittings were mostly 1.6 to 3 times too large."}, "notes": ["The gradients are for atoms at rest. Vzz is the tensor's principal value of largest size. A coupling is the size of eQVzz/h, for the isotope's tabulated quadrupole moment Q (Stone, IAEA, INDC(NDS)-0833, 2021). A site's number counts its element's sites in the structure's order.", "The gradients are those of the magnetic state, whose order, uneven filling of the orbitals or slight distortion can give a site a gradient or an asymmetry that the structure's symmetry forbids. Where it makes a site's atoms differ, the largest is given. An NQR line leaves out the hyperfine field of that order, which would split it.", "The remaining notes are on the crystal's structure and ground state.", "r²SCAN can give a metal moments that are too large, or that the real one lacks, and can choose the wrong order."], "caution": "Some of these results are doubtful; see the notes after them.", "structure": {"cell": {"a": 10.874, "b": 7.765, "c": 5.75}, "sites": [["Ba", "2a", 0, 0.1125, 0], ["Ba", "2a", 0, 0.7907, 0.4953], ["Ba", "4b", 0.1851, 0.3136, 0.4969], ["Ga", "2a", 0, 0.5296, 0.9952], ["O", "2a", 0, 0.114, 0.4832]], "relaxed_in": "r²SCAN", "starting_structure": "a calculated one from the Alexandria database"}, "values": {"sites": {"Ba1": {"Vzz_1e21_V_per_m2": -11.2, "asymmetry": 0.7, "isotope": "137Ba", "quadrupole_coupling_size_MHz": 64.2, "highest_NQR_line_MHz": 34.6}, "Ba2": {"Vzz_1e21_V_per_m2": -17.0, "asymmetry": 0.63, "isotope": "137Ba", "quadrupole_coupling_size_MHz": 97.2, "highest_NQR_line_MHz": 51.7}, "Ba3": {"Vzz_1e21_V_per_m2": -19.6, "asymmetry": 0.12, "isotope": "137Ba", "quadrupole_coupling_size_MHz": 112, "highest_NQR_line_MHz": 56.0}, "Ga": {"Vzz_1e21_V_per_m2": -4.9, "asymmetry": 0.44, "Vzz_axis": "along c", "isotope": "69Ga", "quadrupole_coupling_size_MHz": 20.2, "highest_NQR_line_MHz": 10.4}, "O": {"Vzz_1e21_V_per_m2": 2.03, "asymmetry": 0.74, "isotope": "17O", "quadrupole_coupling_size_MHz": 1.26, "highest_NQR_line_MHz": 0.347}}}, "ground_state": {"method": "r²SCAN", "program": "dft", "energy_above_hull_meV_per_atom": 39, "magnetic_order": "ferromagnetic", "kind_of_order_is_decided_in_this_method": false}, "notes_on_the_results": {"notes": ["By Löwdin's projections, Ga's p orbital along the axis of Vzz holds 0.88 electrons, and the two across it 0.78 each on average. These counts move charge from anions to cations, so they compare only between sites with like neighbours, and to about 0.03 electron. In our tests an imbalance of under 0.2 electron followed the gradient poorly.", "At Ba1, Ba2, Ba3 and O, a coarser mesh of k-points may change the gradient by up to a quarter, or by 0.04 × 10²¹ V/m² where it is small.", "The remaining notes are on the crystal's structure and ground state.", "The magnetic order is undecided, since the lowest states are too close to rank with confidence."]}, "run_times": {"this_property": ["r²SCAN single point with electric field gradients, 2 runs (12 atoms, spin-polarised): 2.8 min (384 k-points) and 6.9 min (200 k-points) on 16 vCPUs (AMD EPYC).", "r²SCAN single point (12 atoms, 224 k-points, spin-polarised): 3.3 min on 16 vCPUs (AMD EPYC).", "Together these used 3.5 vCPU-hours."]}}